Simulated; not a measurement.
{"formula": "Pr3TaO7", "space_group": "Cmcm", "property": "electric field gradients and quadrupole couplings", "method": {"name": "r²SCAN", "program": "our DFT code", "known_error": "In our tests on 74 crystals, 83 quadrupole couplings of various elements lay typically 10% from the measured ones, and within 25% four times in five, though small ones can be far off."}, "notes": ["The gradients are for atoms at rest. Vzz is the tensor's principal value of largest size. A coupling is the size of eQVzz/h, for the isotope's tabulated quadrupole moment Q (Stone, IAEA, INDC(NDS)-0833, 2021). A site's number counts its element's sites in the structure's order.", "Spin–orbit coupling is left out, which can move the gradients at and beside Ta. In our tests it moved some heavy elements' by next to nothing, and Bi's in Bi₂Se₃ by over half.", "Any hyperfine field from the 4f moments of Pr is left out.", "The remaining notes are on the crystal's structure and ground state.", "A real form can lie above another if it is made at high pressure or temperature. DFT can also misrank two forms, as r²SCAN puts rutile above anatase, and hcp Co above bcc.", "Pr is calculated as trivalent, with its 4f electrons held in the core, so their moment and levels are left out. Its PAW file is pslibrary's, regenerated with an added f projector that was set by agreement with VASP.", "Pr's filled 4f level can really lie above the anions' bands, and narrow the gap greatly.", "The gap in r²SCAN is usually too narrow, unless a real 4f level lies inside it.", "The ground state's values with spin–orbit coupling are our DFT code's without it, plus the changes that VASP finds in r²SCAN, since our DFT code can't add it with our PAW files that hold 4f electrons in the core."], "caution": "Some of these results are doubtful; see the notes after them.", "structure": {"cell": {"a": 11.088, "b": 7.55, "c": 7.718}, "sites": [["Pr", "4a", 0, 0, 0], ["Pr", "8g", 0.2256, 0.2989, 0.25], ["Ta", "4b", 0, 0.5, 0], ["O", "4c", 0, 0.4327, 0.25], ["O", "8g", 0.1308, 0.0241, 0.25], ["O", "16h", 0.1251, 0.3148, 0.535]], "relaxed_in": "r²SCAN", "starting_structure": "a calculated one from the Materials Project"}, "values": {"sites": {"Pr1": {"Vzz_1e21_V_per_m2": null}, "Pr2": {"Vzz_1e21_V_per_m2": null}, "Ta": {"Vzz_1e21_V_per_m2": 13.7, "asymmetry": 0.59, "isotope": "181Ta", "quadrupole_coupling_size_MHz": 1051, "highest_NQR_line_MHz": 217}, "O1": {"Vzz_1e21_V_per_m2": -2.33, "asymmetry": 0.03, "Vzz_axis": "along b", "isotope": "17O", "quadrupole_coupling_size_MHz": 1.44, "highest_NQR_line_MHz": 0.432}, "O2": {"Vzz_1e21_V_per_m2": -1.38, "asymmetry": 0.92, "Vzz_axis": "at 26° to its shortest bond (to Pr)", "isotope": "17O", "quadrupole_coupling_size_MHz": 0.852, "highest_NQR_line_MHz": 0.228}, "O3": {"Vzz_1e21_V_per_m2": 1.24, "asymmetry": 0.81, "Vzz_axis": "at 72° to its shortest bond (to Ta)", "isotope": "17O", "quadrupole_coupling_size_MHz": 0.769, "highest_NQR_line_MHz": 0.21}}}, "ground_state": {"method": "r²SCAN", "program": "our DFT code", "energy_above_hull_meV_per_atom": 6, "magnetic_order_without_4f_moments": "none"}, "notes_on_the_results": {"notes": ["In 10²¹ V/m², Vzz comes out as +22.2 (asymmetry 0.96) at Pr1 and +19.5 (asymmetry 0.95) at Pr2. That isn't given as a value, since the 4f electrons are frozen as a round shell, which leaves out their own gradient.", "By Löwdin's projections, O1's p orbital along the axis of Vzz holds 1.71 electrons, and the two across it 1.64 each on average; O2's p orbital along the axis of Vzz holds 1.68 electrons, and the two across it 1.66 each on average; O3's p orbital along the axis of Vzz holds 1.66 electrons, and the two across it 1.67 each on average. These counts move charge from anions to cations, so they compare only between sites with like neighbours, and to about 0.03 electron. In our tests an imbalance of under 0.2 electron followed the gradient poorly.", "Where the asymmetry is near 1, Vzz's sign and axis say little.", "The remaining notes are on the crystal's structure and ground state.", "The crystal lies 6 meV per atom above another structure of this formula, one built by analogy with a form of Nd₃TaO₇, in space group Pnma."]}, "run_times": {"this_property": ["Our DFT code, r²SCAN single point with electric field gradients (22 atoms, 128 k-points): 30 s on 4 vCPUs (AMD EPYC).", "Our DFT code, r²SCAN single point (22 atoms, 128 k-points): 49 s on 4 vCPUs (AMD EPYC).", "Together these used 5.3 vCPU-minutes."]}}